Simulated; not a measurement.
{"title": "Ordered monolayers of R–PO(OH)₂ (R = pentafluorophenyl) on bare monoclinic WO₃(001)", "method": "Plane-wave PAW DFT in VASP 6.6.1, at 0 K with no vibrations. rev-vdW-DF2 relaxed the structures, and r²SCAN+rVV10, optB88-vdW and BEEF-vdW are single points on those. The three vdW-DFs use VASP's recommended PAW datasets at 500 eV, and r²SCAN+rVV10 harder ones at 600 eV. The single points have real-space projectors, a dipole correction and on a metal a finer mesh of k-points than the relaxations. Smearing is Gaussian, of 0.15 eV on a metal and otherwise 0.03, and energies are extrapolated to none. At each density, rigid molecules with extended chains were packed from random starts, the learned potential PET-MAD-S with D3 relaxed and varied the best of those, and DFT relaxed the lowest few. The free molecule is the lowest of up to four conformers, with its chain extended. A second search on the potential began from the lowest arrangements of the heads and their protons that it had found with ethyl tails.", "known_errors": "This kind of calculation missed our marks against measured monolayers, each of which was compared at its measured density, or else at the one with the lowest energy per molecule. For 33 layers the change of work function was off by 0.5 to 0.6 eV (69 to 87%, by the functional), mostly too negative, which is about as poor as guessing one value. Only 8 of those were measured from a clean face, and there rev-vdW-DF2 was off by 0.4 eV (56%). The tilts of 22 were off by 23° (109%), mostly too large. The thicknesses of 13 were off by 18%, and the densities of 18 by 19%, both mostly too small. The energies are unchecked. A second, harder search of 55 random layers found a packing over 0.1 eV lower for 3 of them, by up to 0.3 eV (16%). It moved their changes of work function, which depend strongly on the packing, by about 0.14 eV (12%) on average, and by up to 1.6 eV. Finer k-points moved 16 layers' energies by at most 0.02 eV (0.3% on average). The layer is a perfect crystal with at most three molecules in its cell, on a flat face. So small a cell can space the heads unevenly, which overstates a layer's crowding. A real layer has disordered chains, domains and pinholes, and may rebuild the face, as thiolates do on Cu, Ag and Au by binding adatoms. The search started from the stated form of the head, with acidic protons free to move, so another form may be lower. No barrier to forming the layer, or to its falling apart, was calculated. The energies leave out the entropy that a gas loses on binding, and any solvent, so they don't by themselves say which density forms. ", "face": {"name": "bare monoclinic WO₃(001)", "made": "The slab was cut from the bulk crystal, with 4 layers of octahedra, of which the lowest 2 are held. Half of the outer W keep their upright O. Its back is bare and relaxed. It keeps the lattice constants of r²SCAN+rVV10, and was relaxed again in each layer's own cell.", "caveat": "The crystal's relaxed lattice is up to 2.5% from the measured one (Acta Cryst. B 25, 1420), and the slab's W planes lie 3 to 4% further apart than in that relaxed crystal."}, "molecule": {"formula": "C₆H₂F₅O₃P", "smiles": "OP(=O)(O)c1c(F)c(F)c(F)c(F)c1F", "R": "pentafluorophenyl"}, "equation": "R–PO(OH)₂ → RPO₃H* + H*", "notation": "* marks what is on the face, and a negative energy is downhill from the clean face and the gas. The H* is on one of the face's anions. A tilt is from the face's normal, and the thickness runs from the clean face's highest atom to each molecule's highest, both other than H, and is averaged over the cell's molecules. The change of work function is that of the vacuum level over the face, against that under the slab. It leaves out band bending.", "layers": [{"molecules_per_nm²": 3.69, "area_per_molecule_Å²": 27.1, "molecules_in_the_cell": 2, "k_points": "2×2", "energy_of_the_equation_per_molecule_eV": {"rev-vdW-DF2": -2.18, "r²SCAN+rVV10": -2.42, "optB88-vdW": -2.54, "BEEF-vdW": -1.54}, "energy_per_area_in_rev-vdW-DF2_eV_per_nm²": -8.0, "change_of_work_function_eV": {"rev-vdW-DF2": -0.56, "r²SCAN+rVV10": -0.58, "optB88-vdW": -0.55, "BEEF-vdW": -0.52}, "tilt_of_each_tail_degrees": [27, 27], "thickness_Å": 6.3, "each_molecule's_bonds_to_the_face_Å": ["O–W 2.23", "O–W 2.22"], "packings_relaxed_with_the_potential": 452, "DFT's_other_packings_above_it_eV_per_molecule": [0.0, 0.0], "doubts": ["Some of these results are doubtful; see the notes after them."], "notes_on_the_results": {"doubts": ["Protons moved as it relaxed. In each cell the molecules have given none to the face, where by the equation they give 2. The values are of the relaxed structure."]}}, {"molecules_per_nm²": 1.84, "area_per_molecule_Å²": 54.2, "molecules_in_the_cell": 1, "k_points": "2×2", "energy_of_the_equation_per_molecule_eV": {"rev-vdW-DF2": -2.15, "r²SCAN+rVV10": -2.32, "optB88-vdW": -2.42, "BEEF-vdW": -1.66}, "energy_per_area_in_rev-vdW-DF2_eV_per_nm²": -4.0, "change_of_work_function_eV": {"rev-vdW-DF2": -0.76, "r²SCAN+rVV10": -0.78, "optB88-vdW": -0.76, "BEEF-vdW": -0.76}, "tilt_of_each_tail_degrees": [57], "thickness_Å": 4.5, "each_molecule's_bonds_to_the_face_Å": ["O–W 2.15"], "packings_relaxed_with_the_potential": 239, "DFT's_other_packings_above_it_eV_per_molecule": [0.06, 0.07], "doubts": ["Some of these results are doubtful; see the notes after them."], "notes_on_the_results": {"doubts": ["Protons moved as it relaxed. In each cell the molecules have given none to the face, where by the equation they give 1. The values are of the relaxed structure."]}}], "between_the_densities": {"molecules_per_nm²_with_the_lowest_energy_per_molecule": {"rev-vdW-DF2": 3.69, "r²SCAN+rVV10": 3.69, "optB88-vdW": 3.69, "BEEF-vdW": 1.84}, "one_density_is_within_0.05_eV_of_the_lowest_in_every_method": false, "energy_of_each_added_molecule_eV": {"from 1.84 to 3.69 per nm²": {"rev-vdW-DF2": -2.2, "r²SCAN+rVV10": -2.5, "optB88-vdW": -2.7, "BEEF-vdW": -1.4}}, "note": "An added molecule's energy is a small difference between two layers, which magnifies their errors several times."}, "structure_of_one_layer": {"molecules_per_nm²": 3.69, "cell_Å": [[5.187, 5.208, 0.0], [-5.229, 5.208, 0.0], [0.0, 0.0, 42.0]], "atoms_Å": ["O -0.80 6.32 1.00 held", "O -1.10 1.44 1.01 held", "O 2.88 4.85 2.70 held", "O -2.56 7.49 2.78 held", "O -4.86 5.13 2.78 held", "W 4.05 6.33 2.66 held", "W -1.08 6.26 2.66 held", "O -2.29 4.81 2.75 held", "O 0.05 7.77 3.19 held", "W -3.74 3.76 3.41 held", "W 1.56 3.66 3.41 held", "O 0.37 5.11 3.17 held", "O 2.63 7.51 3.17 held", "O 0.11 2.53 3.24 held", "O 4.07 5.95 4.96 held", "O -1.42 6.23 4.98 held", "O 1.92 3.69 5.10 held", "O -3.69 4.07 5.10 held", "O 0.40 7.39 6.67 held", "O -2.21 2.54 6.73 held", "O 0.05 4.71 6.72 held", "W -1.01 6.20 6.66 held", "W -1.07 1.10 6.66 held", "O 0.46 2.13 6.73 held", "O 2.63 5.15 7.22 held", "W 1.60 3.62 7.29 held", "W -3.71 3.69 7.29 held", "O -0.02 9.96 7.22 held", "O -2.19 7.70 7.23 held", "O -2.53 5.11 7.28 held", "O -0.68 6.24 8.86 held", "O -0.98 1.37 8.87 held", "O 1.50 8.47 9.00", "O 1.21 3.56 9.01", "O 3.15 4.64 10.55", "O -2.54 7.23 10.69", "O -4.63 5.15 10.69", "W 4.18 6.18 10.60", "W -0.98 6.14 10.60", "O -2.02 4.60 10.64", "O 0.02 7.75 11.12", "W 1.56 8.80 11.15", "W 1.62 3.55 11.15", "O 0.59 5.15 11.06", "O 2.65 7.23 11.07", "O 0.08 2.50 11.20", "O 4.18 5.85 12.78", "O -1.21 6.04 12.81", "O 1.99 3.61 12.88", "O -3.50 3.87 12.89", "O 0.67 7.14 14.53", "O -1.94 2.48 14.64", "O 0.14 4.50 14.69", "W -0.88 6.08 14.55", "W 4.30 6.14 14.53", "O 0.70 1.91 14.54", "O 2.73 5.08 15.03", "W 1.75 3.48 15.04", "W 1.65 8.74 15.04", "O 0.08 9.74 14.93", "O -1.92 7.67 14.91", "O -2.45 5.06 15.07", "O 1.63 8.44 16.80", "O 1.52 3.33 16.80", "O 2.21 6.25 17.96", "P 3.70 5.78 17.90", "O 4.47 6.38 16.74", "O 3.67 4.22 17.91", "C 4.46 6.17 19.50", "C 5.44 5.33 20.06", "F 5.83 4.20 19.44", "C 6.03 5.60 21.29", "F 6.99 4.78 21.78", "C 5.64 6.73 22.01", "F 6.22 7.00 23.20", "C 4.65 7.56 21.50", "F 4.25 8.63 22.21", "C 4.06 7.26 20.28", "F 3.04 8.05 19.90", "H 2.82 3.80 17.57", "O -0.60 6.21 16.75", "P -1.14 5.42 17.93", "O -0.64 3.94 17.97", "O -2.70 5.35 18.01", "C -0.73 6.19 19.52", "C 0.36 5.77 20.30", "F 1.15 4.75 19.91", "C 0.66 6.35 21.53", "F 1.73 5.95 22.23", "C -0.17 7.34 22.05", "F 0.10 7.90 23.24", "C -1.29 7.74 21.33", "F -2.11 8.69 21.83", "C -1.56 7.16 20.09", "F -2.69 7.57 19.47", "H -3.11 4.51 17.62", "H 1.97 7.15 17.52", "H 0.25 3.70 17.53"]}, "run_times": ["rev-vdW-DF2 relaxation of a molecule in VASP, with the learned potential PET-MAD-S choosing the steps, 3 runs (17 atoms): 539 to 805 s each on 32 vCPUs (AMD EPYC).", "single points of a molecule in VASP, in rev-vdW-DF2, optB88-vdW, BEEF-vdW (17 atoms): 425 s on 32 vCPUs (AMD EPYC).", "single points of a molecule in VASP, in r²SCAN+rVV10 (17 atoms): 292 s on 32 vCPUs (AMD EPYC).", "search over packings with the learned potential PET-MAD-S and D3, 10 runs (90 to 98 atoms): 722 to 1,565 s each on 32 vCPUs (AMD EPYC, Intel Xeon).", "rev-vdW-DF2 relaxation in VASP, with the learned potential PET-MAD-S choosing the steps, 9 runs (64 to 98 atoms): 764 to 4,131 s each on 32 vCPUs (AMD EPYC, Intel Xeon).", "single points in VASP, in rev-vdW-DF2, optB88-vdW, BEEF-vdW, 3 runs (64 to 98 atoms): 479 to 1,009 s each on 32 vCPUs (AMD EPYC, Intel Xeon).", "single points in VASP, in r²SCAN+rVV10, 3 runs (64 to 98 atoms): 677 to 1,137 s each on 32 vCPUs (AMD EPYC, Intel Xeon).", "single points in VASP, in rev-vdW-DF2, with spin, 2 runs (81 to 98 atoms): 430 to 604 s each on 32 vCPUs (AMD EPYC).", "search over packings with the learned potential PET-MAD-S and D3, 10 runs (77 to 81 atoms): 427 to 784 s each on 16 vCPUs (AMD EPYC)."]}